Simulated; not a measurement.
{"formula": "RbAgPdCl6", "space_group": "P312", "property": "band gap", "method": {"name": "HSE06, without phonons or spin–orbit coupling, but for the values that name the coupling", "program": "dft", "known_error": "We have no test on such crystals, and in our tests on nine compounds of Pd, Pt or Ir without moments, none an oxide, fluoride or chloride, HSE06 missed the measured gap by 0.3 eV on average, either way."}, "notes": ["HSE06's band edges were sought on its k-mesh, at points where the ground state's bands lie at or near their edges, and where its own levels pointed to a narrower gap. So a place that symmetry doesn't fix is usually taken from those bands, and is only rough.", "Coordinates of k are in the reciprocal axes of the conventional cell."], "structure": {"cell": {"a": 6.697, "c": 6.797}, "sites": [["Rb", "1a", 0, 0, 0], ["Ag", "1d", "1/3", "2/3", 0.5], ["Pd", "1f", "2/3", "1/3", 0.5], ["Cl", "6l", 0.3907, 0.0418, 0.6985]], "relaxed_in": "r²SCAN+rVV10", "starting_structure": "a calculated one from the Alexandria database"}, "values": {"band_gap_eV": 1.71, "gap_type": "indirect", "valence_top_at": "near k = (0, 0, 0.3)", "conduction_bottom_at": "near k = (0.66, −0.32, 0.21)", "least_direct_gap_eV": 1.79, "least_direct_gap_at": "near k = (0.66, −0.32, 0.04)", "band_gap_with_spin_orbit_eV": 1.68}, "ground_state": {"method": "r²SCAN+rVV10", "program": "dft", "energy_above_hull_meV_per_atom": 90, "band_gap_eV": 0.74, "magnetic_order": "none"}, "notes_on_the_results": {"notes": ["The gap with spin–orbit coupling is HSE06's, less the 0.03 eV that the coupling takes from the gap in r²SCAN on this structure."]}, "run_times": {"this_property": ["HSE06 single point with band energies (9 atoms, 4×4×4 k-mesh, bands at 4 k-points): 37 s on 16 vCPUs (Intel Xeon).", "r²SCAN single point, 2 runs (9 atoms): 10 s (4×4×4 k-mesh) and 19 s (150 k-points) on 4 vCPUs (Intel Xeon).", "r²SCAN single point with band energies, 3 runs (9 atoms, 96 k-points): from 29 s (bands at 48 k-points) to 35 s (bands at 67 k-points) on 4 vCPUs (Intel Xeon), summing to 97 s.", "r²SCAN+SOC single point with band energies (9 atoms, 4×4×4 k-mesh, with a search for the band edges over many further k-points): 45 s on 16 vCPUs (Intel Xeon).", "Together these used 30 vCPU-minutes.", "Of these, the runs added for a study of the band edges with spin–orbit coupling (methods run: r²SCAN, r²SCAN+SOC) used 20 vCPU-minutes.", "A calculation may also rest on runs that weren't added for it."]}}